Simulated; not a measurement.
{"formula": "Ti4Ni2Pt3", "space_group": "C2/m", "property": "altermagnetism and spin splitting", "method": {"name": "r²SCAN", "program": "dft", "known_error": "Its classing of a given order agreed with a second analysis for all 137 antiferromagnets in our tests, so it is as sure as the calculated order and structure."}, "notes": ["The values leave out spin–orbit coupling.", "The remaining notes are on the crystal's structure and ground state.", "r²SCAN can give a metal moments that are too large, or that the real one lacks, and can choose the wrong order."], "caution": "The crystal's structure or ground state is in some doubt; see the notes after the results.", "values": {"is_altermagnet": false, "largest_spin_moment_within_a_sphere_μB": 0.58}, "structure": {"cell": {"a": 8.627, "b": 3.806, "c": 8.219, "beta": 105.27}, "sites": [["Ti", "4i", 0.0218, 0, 0.3351], ["Ti", "4i", 0.3307, 0, 0.1096], ["Ni", "4i", 0.3347, 0, 0.7838], ["Pt", "2a", 0, 0, 0], ["Pt", "4i", 0.3358, 0, 0.4315]], "relaxed_in": "r²SCAN", "starting_structure": "a calculated one from the Alexandria database"}, "ground_state": {"method": "r²SCAN", "program": "dft", "energy_above_hull_meV_per_atom": 91, "magnetic_order": "antiferromagnetic", "kind_of_order_is_decided_in_this_method": false}, "notes_on_the_results": {"notes": ["In the calculated order, spins are parallel out to 2.74 Å, and opposed in 1/3 of the Ti2–Ti2 pairs at 3.81 Å and in all at 4.71 Å. An element's sites are numbered as they come in the structure. The real crystal's pattern can be another.", "It isn't an altermagnet, since a translation takes one spin's atoms to the other's, which makes the two spins' bands the same at every k-point. None of the orders that were searched is one.", "The remaining notes are on the crystal's structure and ground state.", "The magnetic order is undecided, since the lowest states are too close to rank with confidence."]}}